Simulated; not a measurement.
{"material": "amorphous Fe₆₈B₂₆Zr₆", "nominal_atomic_percent": {"B": 26.0, "Fe": 68.0, "Zr": 6.0}, "how_its_cells_were_made": "The learned potential PET-OMat-S 1.0 cooled 4 melts of about 100 atoms (starting temperature 2400 to 2700 K) at 66 to 74 K/ps, with its pressure corrected to DFT's, to 45% of their starting temperature, and then to 300 K in a few ps. VASP, in r²SCAN at one k-point, with collinear spin from a ferromagnetic start, then relaxed each glass's atoms and volume at 0 K. So fast a quench leaves more disorder than a real glass has, and the composition may really crystallise or unmix.", "cell": "Number 1 of 4. One cell's values scatter about the glass's.", "atoms_in_the_cell": {"B": 26, "Fe": 68, "Zr": 6}, "structure": {"method": "A learned potential's quench, relaxed in r²SCAN by VASP.", "cubic_cell_side_angstrom": 10.236, "positions_angstrom": {"B": [[4.75, 8.34, 3.8], [1.91, 5.04, 2.09], [1.53, 3.43, 4.48], [1.85, 6.95, 10.0], [10.05, 1.29, 6.1], [8.96, 8.03, 4.7], [1.32, 5.06, 5.24], [4.74, 4.57, 2.51], [5.3, 9.78, 1.02], [10.01, 1.68, 1.96], [1.46, 8.38, 2.57], [6.6, 5.13, 4.9], [4.39, 7.65, 5.35], [3.95, 0.86, 4.87], [2.47, 7.73, 1.27], [4.75, 6.6, 9.82], [1.5, 8.63, 6.01], [8.46, 4.82, 2.51], [8.93, 6.25, 7.56], [0.34, 0.6, 9.45], [8.18, 5.82, 9.14], [8.65, 1.61, 5.18], [7.56, 1.96, 0.16], [2.7, 1.25, 7.48], [8.98, 6.41, 2.02], [4.93, 4.42, 4.36]], "Fe": [[5.29, 9.57, 5.38], [2.61, 1.7, 3.25], [4.19, 1.37, 0.96], [8.39, 2.9, 1.87], [5.87, 3.18, 1.09], [0.84, 3.35, 2.02], [1.76, 8.01, 8.09], [0.86, 8.92, 0.35], [0.77, 6.53, 1.48], [7.08, 10.18, 10.0], [6.01, 8.18, 10.01], [6.04, 3.21, 5.6], [9.21, 9.49, 8.74], [6.57, 1.12, 1.93], [3.31, 5.96, 8.38], [8.62, 7.89, 0.45], [0.95, 5.65, 7.23], [7.68, 7.79, 8.41], [0.11, 4.95, 3.49], [4.71, 0.06, 3.07], [3.29, 9.56, 6.78], [9.3, 4.95, 0.54], [0.86, 0.12, 2.67], [9.64, 2.47, 10.09], [5.42, 3.73, 7.77], [8.26, 9.82, 5.97], [3.43, 2.4, 9.09], [3.5, 5.89, 1.17], [8.66, 0.67, 3.29], [9.65, 8.28, 2.69], [4.66, 7.89, 1.7], [7.96, 6.31, 3.79], [0.76, 10.16, 7.29], [9.39, 5.82, 5.6], [0.86, 2.2, 8.07], [10.13, 6.8, 9.18], [4.72, 7.8, 7.63], [9.12, 0.2, 0.9], [6.39, 9.83, 7.57], [0.05, 2.15, 4.0], [2.32, 0.11, 9.18], [9.51, 4.31, 8.29], [3.44, 8.17, 9.76], [4.92, 5.61, 6.12], [3.26, 3.44, 1.53], [1.59, 1.56, 0.63], [8.33, 3.68, 4.6], [7.52, 4.78, 6.85], [4.6, 10.13, 9.17], [4.8, 2.52, 3.41], [0.02, 3.43, 6.05], [2.96, 4.75, 3.8], [2.93, 9.72, 1.55], [5.84, 1.88, 9.2], [2.71, 9.28, 4.32], [1.89, 1.29, 5.51], [5.29, 6.34, 3.63], [4.58, 4.45, 9.82], [0.8, 7.25, 4.46], [7.38, 3.88, 9.51], [6.63, 1.09, 4.69], [6.13, 5.93, 8.48], [2.96, 7.13, 3.3], [4.84, 1.41, 6.85], [9.81, 8.0, 6.76], [6.64, 4.07, 3.15], [0.14, 9.73, 4.83], [2.65, 6.76, 5.99]], "Zr": [[6.88, 7.42, 5.9], [8.04, 1.96, 7.56], [6.63, 5.89, 1.11], [3.03, 3.63, 6.47], [1.58, 4.37, 9.76], [7.03, 8.82, 2.79]]}}, "density": {"method": "The volume that VASP's r²SCAN gave after the learned potential's quench.", "known_error": "Against 31 measured amorphous metals it was 3% high on average, and its root-mean-square error in a change was 9%.", "g_per_cm3": 7.16}}